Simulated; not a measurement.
{"formula": "LaPd6Ga4", "space_group": "P-6m2", "property": "surface energy and work function", "of": {"face": "(2 0 -2 1)", "terminations": ["PdGa, with Pd at 0.46 Å beneath it as cut", "Ga, with Pd2Ga2 at 0.56 Å beneath it as cut"]}, "method": {"name": "r²SCAN on a slab", "program": "dft", "known_error": "In our r²SCAN tests, work functions were 0.2 eV too low on average and up to 0.7 (37 faces of 16 crystals), and five elements' mean surface energies within 21% of measurement; compounds' are untested."}, "notes": ["The surface stress is rough: in our test on one face of a metal, it went from 0.8 to 1.9 N/m with the mesh and the thickness.", "The cut breaks 16.2 Pd–Ga (2.53 to 2.60 Å), 13.5 Pd–Pd (2.90 to 2.99 Å), 9.4 La–Pd (3.22 to 3.67 Å), 4.0 La–Ga (3.24 Å), 2.7 Ga–Ga (2.87 Å) and 1.3 La–La (3.97 Å) bonds per nm², for the two new faces together.", "The slab's two sides differ, so its energy and stress are their means, and any pair of numbers is in the order of the terminations.", "The slab is bare and stoichiometric. A learned potential (PET-OMat) chose its cut and starting positions, from which r²SCAN relaxed it, with its middle held. A reconstruction may have been missed, and no other thickness was tried."], "values": {"mean_surface_energy_J_per_m2": 1.22, "work_function_eV": [4.26, 4.18], "mean_tensile_surface_stress_averaged_over_directions_N_per_m": 1.8, "outer_atoms_move_out_from_slab_middle_A": [{"Ga": -0.1, "Pd": -0.28}, {"Ga": -0.06}]}, "structure": {"cell": {"a": 7.299, "c": 3.975}, "sites": [["La", "1a", 0, 0, 0], ["Pd", "3j", 0.5334, 0.4666, 0], ["Pd", "3k", 0.2009, 0.7991, 0.5], ["Ga", "1c", "1/3", "2/3", 0], ["Ga", "3k", 0.7978, 0.2022, 0.5]], "relaxed_in": "r²SCAN", "starting_structure": "a calculated one from the Alexandria database", "slab": {"atoms": 55, "thickness_A": 12.4, "surface_cell": {"a": 7.3, "b": 10.79, "gamma": 70.2}}}, "ground_state": {"method": "r²SCAN", "program": "dft", "energy_above_hull_meV_per_atom": 0, "magnetic_order": "none"}, "run_times": {"this_property": ["The learned potential PET-OMat, first guess at the structure, which DFT may not use (11 atoms): 7 s on 4 vCPUs (AMD EPYC).", "The learned potential PET-OMat, screening and relaxations of candidate slabs, 3 runs (at most 112 atoms): from 27 s (1 face) to 4.0 min (11 faces) on 16 vCPUs (AMD EPYC), summing to 5.9 min.", "r²SCAN relaxation in a fixed cell, 4 runs (cell with vacuum): from 16 s (33 atoms, 25 k-points, 4 steps) to 1.7 min (55 atoms, 25 k-points, 6 steps) on 16 vCPUs (AMD EPYC), summing to 3.1 min.", "r²SCAN single point, 6 runs: from 19 s (33 atoms, 64 k-points, cell with vacuum) to 2.0 min (22 atoms, 616 k-points) on 16 vCPUs, summing to 5.8 min.", "r²SCAN single point, 2 runs (11 atoms): 21 s (1,088 k-points) and 76 s (1,232 k-points) on 4 vCPUs (AMD EPYC).", "Together these used 4.1 vCPU-hours.", "These runs were for 4 cuts of its faces together."]}}